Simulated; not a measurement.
{"formula": "C17H18N2O2", "space_group": "P-1", "property": "refractive index and optical absorption", "method": {"name": "r²SCAN+rVV10 by independent particles, moved to HSE06's gap, without excitons, local fields, phonons or spin–orbit coupling", "program": "dft", "known_error": "In our tests on three crystals of molecules or rare-gas atoms the refractive index was 6 to 9% too high, partly because their relaxed cells are denser than the measured ones."}, "notes": ["Local fields, which are strong in a molecule or a molecular ion, would lower the index most along its bonds, and can halve the birefringence, though they hardly changed a carbonate's.", "The onsets rest on HSE06's gap, which is too narrow in such crystals, and leave out excitons, which lower a real edge and so take back much of that error, or reverse it. In our two tests, that gap lay 0.3 and 0.4 eV above the measured edge of absorption.", "Coordinates of k are in the reciprocal axes of the conventional cell.", "The remaining notes are on the crystal's structure and ground state.", "In a crystal of molecules, the gap in r²SCAN+rVV10 was typically 35 to 45% narrower than by G₀W₀ in our tests."], "caution": "The crystal's structure or ground state is in some doubt; see the notes after the results.", "values": {"refractive_index_at_long_wavelengths": 1.83, "electronic_permittivity": 3.35, "refractive_index_at_589_nm": 1.91, "refractive_index_at_589_nm_by_polarisation": {"at 32° from c": 1.68, "at 34° from b": 1.75, "at 33° from a": 2.26}, "birefringence_at_long_wavelengths": 0.451, "birefringence_at_589_nm": 0.581, "abbe_number": 11, "onset_of_direct_absorption_at_1_per_μm_eV": 3.39, "onset_above_band_gap_eV": 0.0, "onset_of_direct_absorption_at_10_per_μm_eV": 3.41, "direct_absorption_at_589_nm_per_μm": 0, "efficiency_of_an_ideal_solar_cell_0.5_μm_thick_by_direct_absorption_percent": 1.8}, "structure": {"cell": {"a": 6.277, "b": 9.825, "c": 12.205, "alpha": 111.12, "beta": 95.42, "gamma": 97.92}, "sites": [["C", "2i", -0.0182, 0.0054, 0.3323], ["C", "2i", 0.0584, 0.8737, 0.2778], ["C", "2i", 0.0833, 0.1372, 0.3254], ["C", "2i", 0.127, 0.2089, 0.0084], ["C", "2i", 0.2368, 0.3616, 0.019], ["C", "2i", 0.2358, 0.8755, 0.2189], ["C", "2i", 0.3021, 0.1214, 0.6074], ["C", "2i", 0.2608, 0.1376, 0.2664], ["C", "2i", 0.2708, 0.5147, 0.2366], ["C", "2i", 0.3144, 0.5373, 0.7189], ["C", "2i", 0.2667, 0.6549, 0.4539], ["C", "2i", 0.3413, 0.0071, 0.2126], ["C", "2i", 0.3682, 0.4346, 0.142], ["C", "2i", 0.4149, 0.459, 0.6249], ["C", "2i", 0.3765, 0.5692, 0.354], ["C", "2i", 0.4209, 0.5901, 0.8354], ["C", "2i", 0.4729, 0.9891, 0.8489], ["H", "2i", -0.0218, 0.77, 0.2799], ["H", "2i", 0.0183, 0.2374, 0.3654], ["H", "2i", 0.1071, 0.4217, 0.0092], ["H", "2i", 0.1531, 0.5602, 0.7016], ["H", "2i", 0.1514, -0.0117, 0.9504], ["H", "2i", 0.107, 0.5334, 0.218], ["H", "2i", 0.1956, 0.1722, 0.5641], ["H", "2i", 0.1318, 0.5823, 0.4677], ["H", "2i", 0.1979, 0.7418, 0.4353], ["H", "2i", 0.331, 0.418, 0.5341], ["H", "2i", 0.2937, 0.7733, 0.1756], ["H", "2i", 0.3675, 0.1984, 0.6983], ["H", "2i", 0.3387, 0.3538, 0.9504], ["H", "2i", 0.3377, 0.2402, 0.2608], ["H", "2i", 0.3432, 0.6541, 0.9078], ["H", "2i", 0.4353, 0.0937, 0.5575], ["H", "2i", 0.3979, 0.8818, 0.8492], ["H", "2i", 0.379, 0.7073, 0.5375], ["O", "2i", 0.0381, 0.8073, 0.9463], ["O", "2i", 0.1886, 0.9854, 0.6071], ["N", "2i", 0.2221, 0.0923, 0.9545], ["N", "2i", 0.399, 0.108, 0.9007]], "relaxed_in": "r²SCAN+rVV10", "starting_structure": "a measured one from the Crystallography Open Database"}, "ground_state": {"method": "r²SCAN+rVV10", "program": "dft", "energy_above_hull_meV_per_atom": 191, "magnetic_order": "none"}, "notes_on_the_results": {"notes": ["Every transition is moved up by 0.74 eV, which makes the least direct gap 3.39 eV, as in HSE06. That is also its band gap.", "The transition across r²SCAN+rVV10's least direct gap, at the zone-boundary point k = (0, 0, 0.5), is allowed: its Kane energy 2|p|²/m is 1.98 eV, as a mean over polarisations.", "Some polarisation reaches 1 per μm at 3.39 eV, and each has done so by 4.30 eV. But they don't all reach it at once until 4.58 eV.", "Up to 10 eV, the mean ε₂, smoothed by 0.1 eV, has peaks of 4.0 at 3.9 eV, 2.2 at 4.8 eV, 4.1 at 6.0 eV and 1.3 at 7.8 eV.", "The remaining notes are on the crystal's structure and ground state.", "The crystal's relaxation moved far from the starting structure.", "Its volume ends 7% smaller than in the measured structure from which it began. The calculation leaves out thermal and zero-point expansion."]}, "run_times": {"this_property": ["HSE06 single point with band energies (78 atoms, 16 k-points, bands at 4 k-points): 48 s on 32 vCPUs (Intel Xeon).", "r²SCAN+rVV10 single point with independent-particle optics (78 atoms, 30 k-points, 283 bands, k·p interpolation between the k-points): 87 s on 16 vCPUs (Intel Xeon).", "r²SCAN+rVV10 single point with independent-particle optics (78 atoms, 30 k-points, 1 k-point for the optics, 106 empty bands): 83 s on 16 vCPUs (Intel Xeon).", "Together these used 71 vCPU-minutes."]}}